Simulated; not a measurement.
{"formula": "CsKMgH4", "space_group": "Cmcm", "property": "Bader charges", "method": {"name": "r²SCAN, with Bader's analysis of the density", "program": "our DFT code", "known_error": "In our tests on over 100 crystals, our DFT code's and VASP's mean charges of an element differed by 0.01 e in the median, and by about 0.3 e at most, in perchlorates, where our DFT code's match a calculation with all the electrons."}, "notes": ["A Bader charge is not an oxidation state: in a salt it's usually smaller, and in an alloy it also counts how the atoms share the space.", "Our own script averages the atoms' charges, and gives any maximum of the density on a bond between two like atoms of a non-metal or metalloid to those atoms.", "The remaining notes are on the crystal's structure and ground state.", "The gap in r²SCAN is typically 20 to 30% too narrow, by our tests."], "values": {"mean_charges_e": {"Cs": 0.74, "K": 0.81, "Mg": 1.65, "H": -0.8}, "mean_basin_volumes_Å3": {"Cs": 36.7, "K": 23.0, "Mg": 6.3, "H": 14.9}}, "structure": {"cell": {"a": 5.906, "b": 14.502, "c": 5.89}, "sites": [["Cs", "4c", 0, 0.096, 0.25], ["K", "4c", 0, 0.3788, 0.25], ["Mg", "4c", 0, 0.749, 0.25], ["H", "4c", 0, 0.6117, 0.25], ["H", "4c", 0, 0.8823, 0.25], ["H", "8d", 0.25, 0.25, 0]], "relaxed_in": "r²SCAN", "starting_structure": "a calculated one from the Alexandria database"}, "ground_state": {"method": "r²SCAN", "program": "our DFT code", "energy_above_hull_meV_per_atom": 21, "magnetic_order": "none"}, "run_times": {"this_property": ["Our DFT code, r²SCAN single point with Bader charges (14 atoms, 160 k-points): 10 s on 4 vCPUs (Intel Xeon)."]}}